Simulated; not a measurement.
{"formula": "Mg3Rh2Ga9", "space_group": "Immm", "property": "electric field gradients and quadrupole couplings", "method": {"name": "r²SCAN", "program": "dft", "known_error": "In our tests on 74 crystals, 83 quadrupole couplings of various elements lay typically 10% from the measured ones, and within 25% four times in five, though small ones can be far off."}, "notes": ["The gradients are for atoms at rest. Vzz is the tensor's principal value of largest size. A coupling is the size of eQVzz/h, for the isotope's tabulated quadrupole moment Q (Stone, IAEA, INDC(NDS)-0833, 2021). A site's number counts its element's sites in the structure's order."], "caution": "Some of these results are doubtful; see the notes after them.", "values": {"sites": {"Mg1": {"Vzz_1e21_V_per_m2": 1.11, "asymmetry": 0.1, "isotope": "25Mg", "quadrupole_coupling_size_MHz": 5.34, "highest_NQR_line_MHz": 1.6}, "Mg2": {"Vzz_1e21_V_per_m2": -0.97, "asymmetry": 0.4, "isotope": "25Mg", "quadrupole_coupling_size_MHz": 4.66, "highest_NQR_line_MHz": 1.36}, "Rh": {"Vzz_1e21_V_per_m2": -0.8, "asymmetry": 0.23}, "Ga1": {"Vzz_1e21_V_per_m2": 11.2, "asymmetry": 0.72, "Vzz_axis": "along c", "isotope": "69Ga", "quadrupole_coupling_size_MHz": 46.3, "highest_NQR_line_MHz": 25.1}, "Ga2": {"Vzz_1e21_V_per_m2": -3.7, "asymmetry": 0.2, "Vzz_axis": "along a", "isotope": "69Ga", "quadrupole_coupling_size_MHz": 15.3, "highest_NQR_line_MHz": 7.7}, "Ga3": {"Vzz_1e21_V_per_m2": -2.1, "asymmetry": 0.81, "Vzz_axis": "at 26° to its shortest bond (to Ga)", "isotope": "69Ga", "quadrupole_coupling_size_MHz": 8.68, "highest_NQR_line_MHz": 4.79}}}, "structure": {"cell": {"a": 4.1, "b": 9.728, "c": 11.659}, "sites": [["Mg", "2a", 0, 0, 0], ["Mg", "4i", 0, 0, 0.2977], ["Rh", "4h", 0, 0.1593, 0.5], ["Ga", "2d", 0.5, 0, 0.5], ["Ga", "8l", 0, 0.287, 0.139], ["Ga", "8l", 0, 0.369, 0.3562]], "relaxed_in": "r²SCAN", "starting_structure": "a calculated one from the Alexandria database"}, "ground_state": {"method": "r²SCAN", "program": "dft", "energy_above_hull_meV_per_atom": 43, "magnetic_order": "none"}, "notes_on_the_results": {"notes": ["By Löwdin's projections, Ga1's p orbital along the axis of Vzz holds 0.69 electrons, and the two across it 0.84 each on average; Ga2's p orbital along the axis of Vzz holds 0.81 electrons, and the two across it 0.75 each on average; Ga3's p orbital along the axis of Vzz holds 0.84 electrons, and the two across it 0.86 each on average. These counts move charge from anions to cations, so they compare only between sites with like neighbours, and to about 0.03 electron. In our tests an imbalance of under 0.2 electron followed the gradient poorly.", "At Mg1, Mg2 and Rh, a coarser mesh of k-points may change the gradient by up to a quarter, or by 0.04 × 10²¹ V/m² where it is small.", "Where the asymmetry is near 1, Vzz's sign and axis say little."]}, "run_times": {"this_property": ["r²SCAN single point with electric field gradients, 2 runs (14 atoms): 9 s (375 k-points) and 23 s (864 k-points) on 16 vCPUs (AMD EPYC).", "r²SCAN single point (14 atoms, 375 k-points): 17 s on 16 vCPUs (AMD EPYC).", "Together these used 13 vCPU-minutes."]}}